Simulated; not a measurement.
{"formula": "Ba2MgWO6", "space_group": "Fm-3m", "property": "an insulator's quasiparticle gap, as photoemission measures it", "method": {"name": "G₀W₀, starting from the crystal as relaxed in r²SCAN", "program": "dft", "settings": {"start": "HSE06"}, "as_run": ["G₀W₀ from HSE06, by the DFT code, on the structure that r²SCAN relaxed in the DFT code, with the screening's full dependence on frequency and without spin–orbit coupling or phonons."], "by_quantity": ["band gap, least direct gap: G₀W₀ from HSE06"], "in_general": "One step of many-body perturbation theory corrects a starting functional's band edges for screened exchange and correlation. Excitons, phonons and spin–orbit coupling, which usually lower absorption edges, are left out. Started from r²SCAN it averaged 0.1 eV above 24 simple solids' measured gaps, and started from HSE06 0.3, scattering by 0.2. From r²SCAN, shallow filled d levels left gaps too narrow, by 1.4 eV in CuCl and 0.5 in ZnO, probably partly because our basis is incomplete. The DFT code calculates the quasiparticle levels. Our own scripts extrapolate them in plane waves and k-points, interpolate the corrections onto the crystal's denser bands, and for heavy atoms may estimate spin–orbit coupling from its effect in r²SCAN."}, "notes": ["G₀W₀ from HSE06, by the DFT code, on the structure that r²SCAN relaxed in the DFT code, with the screening's full dependence on frequency and without spin–orbit coupling or phonons."], "values": {"band_gap_by_G₀W₀_from_HSE06_in_eV": 5.07, "least_direct_gap_by_G₀W₀_from_HSE06_in_eV": 5.13, "excess_of_the_least_direct_gap_over_the_band_gap_by_G₀W₀_from_HSE06_in_eV": 0.06}, "structure": {"cell": {"a": 8.113}, "sites": [["Ba", "8c", 0.25, 0.25, 0.25], ["Mg", "4a", 0, 0, 0], ["W", "4b", 0.5, 0.5, 0.5], ["O", "24e", 0.262, 0, 0]], "relaxed_in": "r²SCAN", "starting_structure": "a measured one from the Crystallography Open Database"}, "notes_on_the_results": {"notes": ["Band gap by G₀W₀: 5.07 eV, indirect, from Γ to X. The least direct gap is 5.13 eV, at X. Other k-points, in another valley or along a flat band, lie so near an edge in energy that whether the gap is direct is too close to tell. Taken at face value, the valence band is 0.03 eV lower at a point near k = (0.5, 0, 0) than at Γ. Here k is in the reciprocal axes of the conventional cell.", "In HSE06, G₀W₀'s two edge states lie 4.34 eV apart. With bare exact exchange in place of HSE06's exchange and correlation they would lie 13.2 eV apart, so screening takes back 8.1 eV. The quasiparticles' weights Z are 0.78 at the top and 0.83 at the bottom.", "Convergence: 64 k-points, with the screening and the empty bands cut off at 100 eV, give an unconverged 4.87 eV. Extrapolating the mesh, from 16 and 64 points, changes that by 0.00 eV. Extrapolating the basis, by runs with harder PAW files and cutoffs of up to 400 eV on a coarser mesh, from r²SCAN, and by a remainder that is fitted to higher cutoffs in small cells, changes it by +0.20 eV. The numerical error is about ±0.06 eV, mostly from the basis.", "Spin–orbit coupling narrows r²SCAN's gap by 0.03 eV."], "on_the_method": {"caveats": ["The numerical error is about ±0.06 eV, mostly from the basis."], "uncertainty_of_the_calculation": {"band gap": "0.06 eV"}}}, "run_times": {"this_calculation": ["G₀W₀@HSE06 quasiparticle energies with their ground state, 2 runs (10 atoms, 343 bands, 100 eV screening cutoff): 68 s (16 k-points) and 3.8 min (4×4×4 k-mesh) on 4 vCPUs (AMD EPYC).", "G₀W₀@r²SCAN quasiparticle energies with their ground state, 3 runs (10 atoms, 4 k-points): from 9 s (343 bands, 100 eV screening cutoff) to 2.0 min (1,318 bands, 260 eV screening cutoff) on 4 vCPUs (AMD EPYC), summing to 2.8 min.", "G₀W₀@r²SCAN quasiparticle energies with their ground state (10 atoms, 4 k-points, 2,472 bands, 400 eV screening cutoff): 2.8 min on 16 vCPUs (AMD EPYC).", "r²SCAN single point with band energies (10 atoms, 4×4×4 k-mesh, bands at 4 k-points): 2 s on 4 vCPUs (AMD EPYC).", "r²SCAN+SOC single point with band energies (10 atoms, 4×4×4 k-mesh, with a search for the band edges over many further k-points): 15 s on 16 vCPUs (AMD EPYC).", "Together these used 79 vCPU-minutes."]}}